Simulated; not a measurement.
{"material": "amorphous Ta₀.₉Zr₀.₁O₂.₄₅ on GaN", "family": "amorphous insulators on GaN and silicon carbide", "design": {"channel": "GaN", "host": "Ta", "guest": "Zr", "share": 0.1, "nitrogen": 0}, "what": "one cell of amorphous Ta₀.₉Zr₀.₁O₂.₄₅", "formula": "Ta26Zr3O71", "method": "Quenched from the melt with the learned potential PET-MAD, which also gave the vibrations, and relaxed with its cell in r²SCAN (our DFT code). The gap with vibrations is from one snapshot, so its difference from the gap at rest is noisy. A gap is at Γ. It passes over one filled level for every 20 anions, and up to as many empty ones that are spread over fewer than ten atoms. The optical permittivity is from r²SCAN in VASP.", "check_against_measurements": {"summary": "Barriers for holes were compared with 18 photoemission values from three groups, mostly of simple oxides on GaN. A change of insulator within one group's values was 0.63 eV off, against 1.03 eV for predicting no change, but among the metal oxides alone it was hardly better than predicting no change. Barriers for electrons failed the same check (1.6 eV off, no better than no change), and oxynitrides, the interface's own dipole and the other properties are unchecked.", "properties": {"barrier for holes": {"bar": "missed, with an error in a change of 0.63 eV, where 0.5 was allowed and predicting no change gives 1.03", "least_change_taken_as_resolved": "0.65 eV"}}, "failed": {"barrier for electrons": "an error in a change of 1.63 eV, against a bar of 0.50 and 1.60 for predicting no change"}}, "known_limit": "Against 12 measured cases on GaN and SiC, ten of this method's conduction edges were within about 0.8 eV, as often high as low. MgO's was about 3 eV too low, and that of an oxide of Al and Ti 1.5 eV too high. So a change in the barrier for electrons between insulators was no better than predicting none.", "caveats": ["By our own rule, a cell is partly crystallised if its cations' strongest Bragg peak is over half a perfect crystal's. Glassy ones have 0.15 to 0.4 of it, and some lie between.", "The hybrid's gaps of these glasses can miss those of real films by about 2 eV either way. Silica's is 9.9 eV against a measured 8.9 (Afanas'ev and Stesmans, 2000), and MgO's barriers on GaN are 2.3 eV for holes and 0.1 for electrons, against a measured 1.2 and 2.8 (Supardan and colleagues, 2019)."], "quench_ps": 13.8, "partly_crystallised": false, "density_g_cm3": 6.567, "optical_permittivity_zz": 3.881, "gap_ev": {"r2scan": 3.796, "hse06": 4.867, "dielectric_dependent_pbe0": 5.707, "dielectric_dependent_pbe0_with_vibrations": 5.353}, "cations": {"Ta": {"anions_around": 5.462, "median_bond_angstrom": 1.946}, "Zr": {"anions_around": 6.667, "median_bond_angstrom": 2.143}}, "largest_force_left_ev_angstrom": 0.046, "structure_from_learned_potential": {"lattice_angstrom": [[11.573, 0.0, 0.0], [0.0, 11.573, 0.0], [0.0, 0.0, 11.573]], "sites_fractional": [["Ta", 0.9065, 0.5292, 0.2245], ["O", 0.9871, 0.663, 0.2463], ["O", 0.29, 0.0572, 0.2466], ["O", 0.9538, 0.427, 0.101], ["Ta", 0.8637, 0.0494, 0.9333], ["Ta", 0.0009, 0.6734, 0.8611], ["Zr", 0.4175, 0.783, 0.0147], ["Ta", 0.131, 0.8831, 0.007], ["O", 0.8385, 0.6631, 0.8862], ["O", 0.1744, 0.8017, 0.6371], ["O", 0.5517, 0.4251, 0.043], ["Ta", 0.7919, 0.7458, 0.024], ["O", 0.1656, 0.5443, 0.1501], ["O", 0.816, 0.9995, 0.3711], ["O", 0.2466, 0.7555, 0.0689], ["Zr", 0.9429, 0.3732, 0.9296], ["Ta", 0.1147, 0.9095, 0.5006], ["O", 0.5593, 0.6708, 0.3932], ["Ta", 0.3537, 0.5518, 0.6497], ["O", 0.9837, 0.7796, 0.0044], ["O", 0.0286, 0.9981, 0.9096], ["O", 0.046, 0.2773, 0.8092], ["O", 0.164, 0.2738, 0.6151], ["O", 0.5899, 0.0129, 0.833], ["O", 0.9521, 0.1923, 0.9803], ["Ta", 0.0383, 0.3699, 0.6673], ["O", 0.4745, 0.9796, 0.3733], ["O", 0.308, 0.6733, 0.308], ["Ta", 0.7178, 0.3868, 0.7669], ["Ta", 0.458, 0.6234, 0.2815], ["Ta", 0.2329, 0.1328, 0.6574], ["O", 0.4574, 0.8251, 0.8432], ["O", 0.4739, 0.4645, 0.255], ["O", 0.2485, 0.5837, 0.5271], ["Ta", 0.1257, 0.3853, 0.1763], ["Ta", 0.4226, 0.9716, 0.5254], ["O", 0.4483, 0.9313, 0.1057], ["Ta", 0.0994, 0.6532, 0.57], ["O", 0.139, 0.7795, 0.8585], ["O", 0.7939, 0.8934, 0.9094], ["Ta", 0.7918, 0.0033, 0.2072], ["O", 0.9476, 0.8927, 0.5517], ["O", 0.0408, 0.5283, 0.9056], ["O", 0.3748, 0.4348, 0.7605], ["O", 0.9518, 0.042, 0.1806], ["O", 0.3479, 0.1316, 0.5481], ["Ta", 0.8313, 0.4884, 0.5023], ["O", 0.1338, 0.3082, 0.019], ["O", 0.4729, 0.1992, 0.1661], ["O", 0.326, 0.9696, 0.6923], ["O", 0.7656, 0.0789, 0.0562], ["O", 0.7976, 0.484, 0.3428], ["Ta", 0.8024, 0.9531, 0.5275], ["O", 0.8096, 0.1207, 0.8066], ["O", 0.6305, 0.2526, 0.7476], ["Ta", 0.1212, 0.0641, 0.23], ["Ta", 0.4603, 0.0401, 0.2202], ["O", 0.7288, 0.4045, 0.5995], ["O", 0.2792, 0.9112, 0.924], ["O", 0.5478, 0.0556, 0.5997], ["O", 0.7752, 0.1068, 0.5786], ["O", 0.7998, 0.6126, 0.1175], ["O", 0.7932, 0.8514, 0.1545], ["O", 0.8929, 0.4242, 0.7523], ["O", 0.4706, 0.8221, 0.5706], ["O", 0.7749, 0.3564, 0.9189], ["Ta", 0.4629, 0.4683, 0.9089], ["O", 0.7308, 0.9297, 0.6944], ["Ta", 0.4316, 0.3508, 0.1358], ["Ta", 0.6357, 0.8556, 0.824], ["O", 0.2722, 0.9261, 0.4685], ["Ta", 0.6063, 0.7125, 0.5527], ["O", 0.4963, 0.7008, 0.1513], ["Ta", 0.664, 0.0948, 0.7046], ["O", 0.415, 0.6097, 0.9511], ["O", 0.166, 0.059, 0.055], ["O", 0.0779, 0.0101, 0.3783], ["Zr", 0.1597, 0.7023, 0.222], ["O", 0.0289, 0.4373, 0.2991], ["O", 0.2337, 0.1496, 0.8243], ["O", 0.6914, 0.8391, 0.4912], ["O", 0.1063, 0.7537, 0.431], ["O", 0.6342, 0.7658, 0.9734], ["O", 0.6295, 0.0394, 0.2267], ["O", 0.9962, 0.6855, 0.7011], ["O", 0.9453, 0.363, 0.5366], ["O", 0.4961, 0.5767, 0.5897], ["O", 0.1, 0.2214, 0.2338], ["Ta", 0.1162, 0.1687, 0.938], ["O", 0.6024, 0.4882, 0.8134], ["O", 0.1146, 0.035, 0.6187], ["Ta", 0.2879, 0.8359, 0.7732], ["O", 0.7432, 0.6192, 0.5443], ["O", 0.9694, 0.583, 0.5014], ["O", 0.3586, 0.3619, 0.9882], ["O", 0.1212, 0.5051, 0.6722], ["O", 0.1159, 0.88, 0.1738], ["O", 0.2832, 0.3546, 0.2091], ["O", 0.6315, 0.7338, 0.7167], ["O", 0.3251, 0.6751, 0.743]]}, "structure_after_r2scan": {"lattice_angstrom": [[11.258, -0.035, 0.077], [-0.035, 11.581, 0.025], [0.077, 0.025, 11.858]], "sites_fractional": [["Ta", 0.8969, 0.5254, 0.2252], ["O", 0.9751, 0.6605, 0.2551], ["O", 0.2927, 0.0574, 0.2496], ["O", 0.9437, 0.4236, 0.1015], ["Ta", 0.8628, 0.0458, 0.924], ["Ta", 0.004, 0.6708, 0.8619], ["Zr", 0.4249, 0.7889, 0.0144], ["Ta", 0.1356, 0.8842, 0.0085], ["O", 0.8381, 0.6569, 0.8917], ["O", 0.1732, 0.8068, 0.6352], ["O", 0.5562, 0.4306, 0.0407], ["Ta", 0.7918, 0.7439, 0.0251], ["O", 0.149, 0.5494, 0.1409], ["O", 0.8109, 0.9824, 0.3642], ["O", 0.2472, 0.7609, 0.0708], ["Zr", 0.9443, 0.373, 0.9326], ["Ta", 0.1123, 0.9131, 0.4992], ["O", 0.5435, 0.6749, 0.3984], ["Ta", 0.3397, 0.544, 0.657], ["O", 0.9844, 0.7768, 0.0056], ["O", 0.0333, 0.9982, 0.9105], ["O", 0.0527, 0.2808, 0.8144], ["O", 0.1723, 0.2749, 0.6234], ["O", 0.5902, 0.009, 0.8239], ["O", 0.9494, 0.1878, 0.9746], ["Ta", 0.0454, 0.3725, 0.6744], ["O", 0.4827, 0.9785, 0.3713], ["O", 0.2964, 0.663, 0.3013], ["Ta", 0.7179, 0.3838, 0.7702], ["Ta", 0.4551, 0.6256, 0.2799], ["Ta", 0.2362, 0.1291, 0.6591], ["O", 0.4593, 0.8216, 0.8386], ["O", 0.4847, 0.4691, 0.2532], ["O", 0.2515, 0.5923, 0.5247], ["Ta", 0.1219, 0.3854, 0.1737], ["Ta", 0.4264, 0.9705, 0.5207], ["O", 0.4588, 0.9362, 0.1094], ["Ta", 0.1037, 0.6599, 0.5695], ["O", 0.142, 0.7834, 0.8592], ["O", 0.8008, 0.8867, 0.8987], ["Ta", 0.7918, 0.0042, 0.2036], ["O", 0.9439, 0.8873, 0.5503], ["O", 0.0481, 0.5274, 0.9062], ["O", 0.3693, 0.436, 0.7735], ["O", 0.948, 0.0584, 0.1858], ["O", 0.3506, 0.1286, 0.5465], ["Ta", 0.832, 0.4858, 0.5025], ["O", 0.1299, 0.3071, 0.0207], ["O", 0.468, 0.2033, 0.1656], ["O", 0.3268, 0.9711, 0.6935], ["O", 0.7628, 0.0634, 0.0464], ["O", 0.7938, 0.4758, 0.3463], ["Ta", 0.7984, 0.9501, 0.5206], ["O", 0.8148, 0.1205, 0.7984], ["O", 0.6282, 0.2492, 0.745], ["Ta", 0.1223, 0.0634, 0.2295], ["Ta", 0.4657, 0.0436, 0.222], ["O", 0.7327, 0.4054, 0.6071], ["O", 0.2874, 0.9112, 0.925], ["O", 0.5537, 0.0527, 0.5946], ["O", 0.7807, 0.1049, 0.5723], ["O", 0.7922, 0.6134, 0.1192], ["O", 0.7921, 0.853, 0.1482], ["O", 0.8974, 0.4254, 0.7598], ["O", 0.4615, 0.8203, 0.5766], ["O", 0.7724, 0.347, 0.9175], ["Ta", 0.4593, 0.4739, 0.9132], ["O", 0.7367, 0.9282, 0.6903], ["Ta", 0.4367, 0.3574, 0.1376], ["Ta", 0.6425, 0.8534, 0.8166], ["O", 0.2742, 0.9273, 0.4648], ["Ta", 0.5956, 0.7063, 0.5559], ["O", 0.4957, 0.7075, 0.154], ["Ta", 0.6692, 0.0941, 0.6998], ["O", 0.414, 0.6173, 0.9537], ["O", 0.169, 0.0588, 0.0565], ["O", 0.0763, 0.0102, 0.3757], ["Zr", 0.1498, 0.7016, 0.217], ["O", 0.0237, 0.4342, 0.2954], ["O", 0.235, 0.1444, 0.8239], ["O", 0.6825, 0.8359, 0.4971], ["O", 0.1028, 0.7578, 0.4341], ["O", 0.632, 0.7711, 0.9709], ["O", 0.6367, 0.0655, 0.2295], ["O", 0.0007, 0.677, 0.7062], ["O", 0.9514, 0.3632, 0.5477], ["O", 0.488, 0.5702, 0.5965], ["O", 0.1071, 0.2221, 0.2316], ["Ta", 0.1188, 0.167, 0.9387], ["O", 0.603, 0.4873, 0.8166], ["O", 0.1118, 0.0387, 0.6141], ["Ta", 0.2936, 0.8357, 0.7737], ["O", 0.7356, 0.6139, 0.5345], ["O", 0.9709, 0.5807, 0.5078], ["O", 0.3555, 0.3688, 0.9966], ["O", 0.1402, 0.5049, 0.6742], ["O", 0.1085, 0.8836, 0.1718], ["O", 0.2834, 0.3734, 0.2096], ["O", 0.634, 0.7306, 0.7134], ["O", 0.3199, 0.6725, 0.7418]]}, "run_times": ["r²SCAN and HSE06 on the channel's crystal in our DFT code (4 atoms): 11 s on 16 vCPUs (Intel Xeon).", "melt, quench and vibrations of the glass with PET-MAD, 6 runs (100 atoms): 765 to 1,054 s each on 4 vCPUs (Intel Xeon).", "r²SCAN relaxation of the glass in our DFT code, 6 runs (100 atoms): 142 to 385 s each on 16 vCPUs (AMD EPYC, Intel Xeon).", "levels of the glass in our DFT code, once with HSE06 and twice with dielectric-dependent PBE0, 6 runs (100 atoms): 244 to 753 s each on 16 vCPUs (AMD EPYC, Intel Xeon).", "melt and quench of the insulator on the channel with PET-MAD, 10 runs (277 atoms): 1,345 to 6,900 s each on 16 vCPUs (AMD EPYC).", "r²SCAN relaxation of the stack in our DFT code, 10 runs (367 atoms): 355 to 1,098 s each on 16 vCPUs (AMD EPYC, Intel Xeon)."]}